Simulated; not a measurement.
{"formula": "SrRh2Ga5", "space_group": "Immm", "property": "optical response and colour of a metal", "method": {"name": "r²SCAN", "program": "dft", "known_error": "In our tests on 21 metals, its reflectance near 633 nm missed the measured one by 4 percentage points in the median, but by 19 to 28 in copper, TiN and AuAl₂, and in an earlier test by 38 in VN."}, "notes": ["The spectrum is that of independent particles, without local fields or spin–orbit coupling. The free electrons' damping isn't calculated, but taken as 0.1 eV. The transitions between bands are smeared by 0.1 eV, and their lifetimes, which would smooth peaks and dips, are left out.", "A reflectance is a flat surface's at normal incidence, and the colour is that of its mirror reflection in daylight. They and ε are means over polarisations. The film is free-standing and has that mean ε, and the sunlight is AM1.5G. The sphere is far smaller than the wavelength, and a value for a range is a mean over photon energy.", "The lowest plasmon is taken as the first energy at which ε₁ rises through zero with an ε₂ under 2, or under 5 if that zero is sharp. The strongest peak of energy loss can lie far higher. Over 8 eV ε₁ often grazes zero, so the plasmon can be many eV wide, and another zero could have counted. Its energy hasn't been tested against measurement."], "structure": {"cell": {"a": 4.064, "b": 7.094, "c": 10.261}, "sites": [["Sr", "2a", 0, 0, 0], ["Rh", "4j", 0.5, 0, 0.2688], ["Ga", "2d", 0.5, 0, 0.5], ["Ga", "8l", 0, 0.1953, 0.3485]], "relaxed_in": "r²SCAN", "starting_structure": "a calculated one from the Alexandria database"}, "values": {"unscreened_plasma_energy_of_free_electrons_eV": 4.94, "least_unscreened_plasma_energy_over_polarisations_eV": 4.4, "polarisation_of_plasmon_and_onset": "along a", "lowest_plasmon_eV": 13.57, "interband_onset_eV": null, "reflectance_percent": {"450 nm": 56, "550 nm": 58, "633 nm": 61, "650 nm": 62}, "permittivity_at_633_nm": {"ε1": -7.6, "ε2": 17}, "interband_ε2": {"0.5 eV": 49, "0.75 eV": 46, "1 eV": 40, "1.25 eV": 27, "1.5 eV": 23, "2 eV": 16, "3 eV": 7.6, "5 eV": 7.9}, "plasmonic_quality_−ε1/ε2_at_633_nm": 0.45, "colour_CIELAB": {"L*": 81, "a*": 0, "b*": 3, "C*": 3}, "sunlight_absorbed_by_an_opaque_piece_percent": 37, "daylight_through_a_10_nm_film_percent": 27, "width_of_hyperbolic_range_eV": 0.0, "absorption_of_a_small_sphere_in_water_um2_per_um3": {"400 to 700 nm": 22, "700 to 1350 nm": 5.4}, "mean_interband_ε2_from_800_to_2500_nm": 36}, "ground_state": {"method": "r²SCAN", "program": "dft", "energy_above_hull_meV_per_atom": 36, "magnetic_order": "none"}, "notes_on_the_results": {"notes": ["The free electrons' plasma energy is 4.94 eV (5.6 along a, 4.4 along b and 4.7 along c). The plasmon is given for light polarised along a, where the crystal conducts best. That polarisation's ε₁ first rises through zero at 3.47 eV, but with an ε₂ of 7.7 that is too damped to count as a plasmon. The lowest zero that is sharp, or has little loss, is the plasmon at 13.57 eV.", "Up to 8 eV, the mean ε₂ of the transitions between bands has a local peak of 8.9 at 4.0 eV. For light polarised along a, the ε₂ of the transitions between bands is already over 1 at 0.3 eV, the lowest energy that is looked at, so no onset is given. A clear window, in which it stays under 1 just above the plasmon, is looked for only where the plasmon lies under 5 eV.", "At 633 nm, by axis, ε is −10 + 16i along a, −12 + 18i along b and −0.19 + 16i along c. Depending on the polarisation, it reflects 65% along a, 68% along b and 50% along c, a contrast of 18 points.", "Between 0.5 and 5 eV, a small sphere of it in water absorbs with its most prominent peak at 3.22 eV, where its cross-section for each volume is 46 μm² per μm³ and ε is −2.2 + 5.6i for the polarisation that absorbs most. By 5 eV that cross-section has risen further, to 60. The sphere's plasmon needs ε₁ near −3.5 and a small ε₂.", "From 3.74 eV to 4.14 eV, ε₁ is negative for one polarisation and positive for another, and that is the widest of several such stretches. But to count as hyperbolic it has to be larger in size than ε₂ in both, and no such range is 0.05 eV wide. Within that stretch it comes nearest at 4.06 eV, where ε is 0.06 + 8.0i along a, −0.68 + 8.8i along b and 0.79 + 10i along c."]}, "run_times": {"this_property": ["r²SCAN single point with independent-particle optics (8 atoms, 432 k-points, 216-point k-mesh for the optics, 116 bands, k·p interpolation between the k-points): 72 s on 4 vCPUs (AMD EPYC)."]}}